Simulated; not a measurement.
{"formula": "Pt2Ag2B", "space_group": "P4/mbm", "property": "Bader charges", "method": {"name": "r²SCAN, with Bader's analysis of the density", "program": "our DFT code", "known_error": "In our tests on over 100 crystals, our DFT code's and VASP's mean charges of an element differed by 0.01 e in the median, and by about 0.3 e at most, in perchlorates, where our DFT code's match a calculation with all the electrons."}, "notes": ["A Bader charge is not an oxidation state: in a salt it's usually smaller, and in an alloy it also counts how the atoms share the space.", "Our own script averages the atoms' charges, and gives any maximum of the density on a bond between two like atoms of a non-metal or metalloid to those atoms.", "Electrons between the atoms, as in an electride, count as an atom's unless the density has a maximum there.", "The values leave out spin–orbit coupling."], "structure": {"cell": {"a": 5.591, "c": 4.9}, "sites": [["Pt", "4g", 0.1655, 0.6655, 0], ["Ag", "4h", 0.3286, 0.8286, 0.5], ["B", "2a", 0, 0, 0]], "relaxed_in": "r²SCAN", "starting_structure": "a calculated one from the Open Quantum Materials Database"}, "values": {"mean_charges_e": {"Pt": -0.43, "Ag": 0.22, "B": 0.42}, "mean_basin_volumes_Å3": {"Pt": 17.8, "Ag": 16.8, "B": 7.5}}, "ground_state": {"method": "r²SCAN", "program": "our DFT code", "energy_above_hull_meV_per_atom": 0, "magnetic_order": "none"}, "run_times": {"this_property": ["Our DFT code, r²SCAN single point with Bader charges (10 atoms, 588 k-points): 29 s on 4 vCPUs (AMD EPYC)."]}}